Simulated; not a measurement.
{"formula": "AuGeP2", "space_group": "I-42d", "property": "electric field gradients and quadrupole couplings", "method": {"name": "r²SCAN", "program": "dft", "known_error": "These runs use's own PAW data, which differ from the ground state's."}, "notes": ["The gradients are for atoms at rest. Vzz is the tensor's principal value of largest size. A coupling is the size of eQVzz/h, for the isotope's tabulated quadrupole moment Q (Stone, IAEA, INDC(NDS)-0833, 2021).", "Spin–orbit coupling is left out, which can move the gradients at and beside Au. In our tests it moved some heavy elements' by next to nothing, and Bi's in Bi₂Se₃ by over half."], "caution": "Some of these results are doubtful; see the notes after them.", "values": {"sites": {"Au": {"Vzz_1e21_V_per_m2": 8.04, "asymmetry": 0.0, "Vzz_axis": "along c", "isotope": "197Au", "quadrupole_coupling_size_MHz": 106, "highest_NQR_line_MHz": 53.2}, "Ge": {"Vzz_1e21_V_per_m2": -0.34, "asymmetry": 0.0, "isotope": "73Ge", "quadrupole_coupling_size_MHz": 1.6, "highest_NQR_line_MHz": 0.266}, "P": {"Vzz_1e21_V_per_m2": 3.47, "asymmetry": 0.94}}}, "structure": {"cell": {"a": 5.563, "c": 10.72}, "sites": [["Au", "4a", 0, 0, 0], ["Ge", "4b", 0, 0, 0.5], ["P", "8d", 0.2577, 0.25, 0.125]], "relaxed_in": "r²SCAN", "starting_structure": "a calculated one from the Alexandria database"}, "ground_state": {"method": "r²SCAN", "program": "dft", "energy_above_hull_meV_per_atom": 133, "magnetic_order": "none"}, "notes_on_the_results": {"notes": ["By Löwdin's projections in the DFT code, Au's d orbitals hold 9.54 electrons, and dxy + dx²−y² − (dxz + dyz)/2 − dz² is −0.05, with z along the axis of Vzz. These counts move charge from anions to cations, so they compare only between sites with like neighbours, and to about 0.03 electron. A positive imbalance makes Vzz more positive, but uneven p orbitals, which aren't counted, often outweigh it.", "The gradient at Au is less sure than the known error says. Those of linear gold(I) were 11 to 38% too small, and those of square-planar gold(III) up to 1.9 mm/s off, most of all where the measured one is near zero.", "At Ge and P, a coarser mesh of k-points may change the gradient by up to a quarter, or by 0.04 × 10²¹ V/m² where it is small.", "Where the asymmetry is near 1, Vzz's sign and axis say little."]}, "run_times": {"this_property": ["r²SCAN single point with electric field gradients (8 atoms, 15×15×15 k-mesh): 2.6 min on 4 vCPUs (Intel Xeon).", "r²SCAN single point with electric field gradients on a coarser k-mesh as a check (8 atoms, 1,152 k-points): 20 s on 4 vCPUs (Intel Xeon).", "r²SCAN single point (8 atoms, 600 k-points): 12 s on 4 vCPUs (AMD EPYC).", "Together these used 13 vCPU-minutes."]}}